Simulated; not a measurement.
{"formula": "Sr2Zn3F10", "space_group": "C2/m", "property": "effective masses", "method": {"name": "r²SCAN without spin–orbit coupling or phonons, as the bare bands' conductivity masses, averaged over each edge's carriers at 300 K", "program": "The DFT code and BoltzTraP2 26.3.1", "known_error": "We have no test on bands as narrow as its holes', whose masses depend strongly on the functional, and whose real carriers often hop as small polarons, while in our tests the electrons' masses of 12 semiconductors were 8% off HSE06's."}, "notes": ["A carrier's mass is the harmonic mean over directions.", "The distance to the next band is the least at one k-point, among the states within 0.1 eV of the edge.", "Coordinates of k are in the reciprocal axes of the conventional cell.", "The remaining notes are on the crystal's structure and ground state.", "The gap of a halide in r²SCAN is typically 25 to 35% too narrow, by our tests."], "values": {"electron_mass_mₑ": 0.52, "electron_masses_by_direction_mₑ": {"along b": 0.5, "at 11° from the normal to the ab plane": 0.52, "at 11° from a": 0.54}, "electron_density_of_states_mass_mₑ": 0.51, "effective_density_of_conduction_states_at_300_K_per_cm3": 9.2e+18, "conduction_bottom_at": "Γ", "distance_to_the_next_conduction_band_eV": 2.22, "hole_mass_mₑ": 12, "hole_masses_by_direction_mₑ": {"at 28° from the normal to the ab plane": 9.0, "along b": 10, "at 9° from [10−1]": 24}, "hole_density_of_states_mass_mₑ": 20, "effective_density_of_valence_states_at_300_K_per_cm3": 2.2e+21, "valence_top_at": "near k = (0.84, 0.24, −0.29)", "distance_to_the_next_valence_band_eV": 0.0}, "structure": {"cell": {"a": 18.15, "b": 5.91, "c": 7.525, "beta": 110.53}, "sites": [["Sr", "4i", 0.1151, 0, 0.7112], ["Sr", "4i", 0.2223, 0, 0.3217], ["Zn", "4g", 0, 0.2377, 0], ["Zn", "4i", 0.3234, 0, 0.9709], ["Zn", "4i", 0.4246, 0, 0.545], ["F", "4e", 0.25, 0.25, 0], ["F", "4h", 0, 0.2632, 0.5], ["F", "4i", 0.0082, 0, 0.1955], ["F", "4i", 0.2584, 0, 0.7018], ["F", "4i", 0.3645, 0, 0.2544], ["F", "4i", 0.4844, 0, 0.8187], ["F", "8j", 0.1158, 0.2255, 0.0454], ["F", "8j", 0.152, 0.2533, 0.4735]], "relaxed_in": "r²SCAN", "starting_structure": "a calculated one from the Alexandria database"}, "ground_state": {"method": "r²SCAN", "program": "dft", "energy_above_hull_meV_per_atom": 36, "magnetic_order": "none"}, "run_times": {"this_property": ["r²SCAN single point with band energies, 5 runs (30 atoms, 36 k-points): from 13 s (bands at 44 k-points) to 63 s (bands at 320 k-points) on 16 vCPUs (AMD EPYC), summing to 3.1 min.", "r²SCAN single point with band energies (30 atoms, 36 k-points, bands at 1 k-point): 16 s on 4 vCPUs (AMD EPYC).", "BoltzTraP2, band interpolation and Boltzmann transport (30 atoms, 6 bands, 522 irreducible k-points): 4 s on 4 vCPUs (Intel Xeon).", "Together these used 51 vCPU-minutes."]}}